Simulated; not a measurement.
{"formula": "Nb15Mo", "space_group": "Cmmm", "property": "optical response and colour of a metal", "method": {"name": "r²SCAN", "program": "dft", "known_error": "In our tests on 21 metals, its reflectance near 633 nm missed the measured one by 4 percentage points in the median, but by 19 to 28 in copper, TiN and AuAl₂, and in an earlier test by 38 in VN."}, "notes": ["The spectrum is that of independent particles, without local fields or spin–orbit coupling. The free electrons' damping isn't calculated, but taken as 0.1 eV. The transitions between bands are smeared by 0.1 eV, and their lifetimes, which would smooth peaks and dips, are left out.", "A reflectance is a flat surface's at normal incidence, and the colour is that of its mirror reflection in daylight. They and ε are means over polarisations. The film is free-standing and has that mean ε, and the sunlight is AM1.5G. The sphere is far smaller than the wavelength, and a value for a range is a mean over photon energy.", "The lowest plasmon is taken as the first energy at which ε₁ rises through zero with an ε₂ under 2, or under 5 if that zero is sharp. The strongest peak of energy loss can lie far higher. Over 8 eV ε₁ often grazes zero, so the plasmon can be many eV wide, and another zero could have counted. Its energy hasn't been tested against measurement."], "values": {"unscreened_plasma_energy_of_free_electrons_eV": 7.21, "least_unscreened_plasma_energy_over_polarisations_eV": 6.66, "polarisation_of_plasmon_and_onset": "along a", "lowest_plasmon_eV": 10.71, "interband_onset_eV": null, "reflectance_percent": {"450 nm": 58, "550 nm": 56, "633 nm": 57, "650 nm": 57}, "permittivity_at_633_nm": {"ε1": -2.6, "ε2": 21}, "interband_ε2": {"0.5 eV": 55, "0.75 eV": 16, "1 eV": 11, "1.25 eV": 13, "1.5 eV": 16, "2 eV": 20, "3 eV": 19, "5 eV": 21}, "plasmonic_quality_−ε1/ε2_at_633_nm": 0.12, "colour_CIELAB": {"L*": 80, "a*": 1, "b*": -2, "C*": 2}, "sunlight_absorbed_by_an_opaque_piece_percent": 31, "daylight_through_a_10_nm_film_percent": 20, "width_of_hyperbolic_range_eV": 0.0, "absorption_of_a_small_sphere_in_water_um2_per_um3": {"400 to 700 nm": 12, "700 to 1350 nm": 4.5}, "mean_interband_ε2_from_800_to_2500_nm": 17}, "structure": {"cell": {"a": 6.582, "b": 9.315, "c": 9.313}, "sites": [["Nb", "2a", 0, 0, 0], ["Nb", "2b", 0.5, 0, 0], ["Nb", "2c", 0.5, 0, 0.5], ["Nb", "4e", 0.25, 0.25, 0], ["Nb", "4f", 0.25, 0.25, 0.5], ["Nb", "8n", 0, 0.2511, 0.2486], ["Nb", "8o", 0.2463, 0, 0.2564], ["Mo", "2d", 0, 0, 0.5]], "relaxed_in": "r²SCAN", "starting_structure": "a guess, made by putting other elements into another crystal's structure, and relaxing or resizing it with learned potentials"}, "ground_state": {"method": "r²SCAN", "program": "dft", "energy_above_hull_meV_per_atom": 6, "magnetic_order": "none"}, "notes_on_the_results": {"notes": ["The free electrons' plasma energy is 7.21 eV (8.0 along a, 6.9 along b and 6.7 along c). The plasmon is given for light polarised along a, where the crystal conducts best. That polarisation's ε₁ first rises through zero at 3.70 eV, but with an ε₂ of 15 that is too damped to count as a plasmon. The lowest zero that is sharp, or has little loss, is the plasmon at 10.71 eV.", "Up to 8 eV, the mean ε₂ of the transitions between bands has local peaks of 23 at 2.6 eV and 26 at 4.8 eV. For light polarised along a, the ε₂ of the transitions between bands is already over 1 at 0.3 eV, the lowest energy that is looked at, so no onset is given. A clear window, in which it stays under 1 just above the plasmon, is looked for only where the plasmon lies under 5 eV.", "Between 0.5 and 5 eV, a small sphere of it in water absorbs with its most prominent peak at 3.64 eV, where its cross-section for each volume is 25 μm² per μm³ and ε is −0.22 + 15i. The sphere's plasmon needs ε₁ near −3.5 and a small ε₂."]}, "run_times": {"this_property": ["r²SCAN single point with independent-particle optics (16 atoms, 240 k-points, 120-point k-mesh for the optics, 274 bands, k·p interpolation between the k-points): 95 s on 16 vCPUs (AMD EPYC)."]}}